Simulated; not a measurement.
{"property": "core-level binding energies and their shifts (XPS)", "surface": "bare NiAl(110)", "species": "H2O2 (hydrogen peroxide), after a reaction on the surface. It is split into 2 × OH (bonded to the surface's Al and Ni). Within the adsorbate 1 O–O bond opened.", "structure_from": "r²SCAN+rVV10 in our DFT code relaxed it, after a search with a learned potential. That search was for the whole adsorbate and met this product on the way, so other products may lie lower, and the barrier to it wasn't calculated. In that functional it lies at -5.37 eV from the clean slab and the free adsorbate.", "series": ["Core levels of the products of the adsorption of oxidants on bare NiAl(110), changing the oxidant", "Core levels of the products of the adsorption of H2O2 on bare silicides and aluminides, changing the compound"], "slab": "The slab was cut from the bulk crystal, with 4 atomic layers. The lowest 2 are held at the bulk's places. Here its cell has 32 Ni, 32 Al, 2 O and 2 H in all, on 0.92 nm², which makes 1.08 of the added species per nm².", "definition": "A binding energy is the energy that takes one electron out of that atom's core shell, with the other electrons relaxed and the nuclei held, as in the main line of an X-ray photoelectron spectrum (XPS). It counts from the Fermi level. For a shift from a gas, the clean face's work function is added. A shift is this line less the other, so that a positive one is a higher binding energy. Its initial-state part is the change in the depth of the shell's Kohn–Sham level without a hole, and its final-state part is the rest, which is negative where the hole is better screened. Satellites, multiplets and vibrations are left out.", "method": "Plane-wave PAW DFT in VASP 6.6.1, in r²SCAN, RPBE and PBEsol, all on that one structure, with a cutoff of 450 eV, real-space projectors, Gaussian smearing of 0.15 eV, a Γ-centred 3×3 mesh, and the Coulomb kernel cut off across the vacuum. The PAW files are Ni, Al_GW, O and H. Each energy is the difference of two self-consistent total energies, with and without the hole (ΔSCF). The hole is spherical and has no spin, and the rest of the core is frozen. The runs have no spin. The electron goes to the Fermi level. Our own classical correction, for a charge and its mirror image with the calculated dipole, takes out the repulsion of the hole's periodic images. Charges are Bader's, from critic2, and count the hole's own. They're only a rough guide to a shift, since a hole makes its atom's basin swell, and the border between two atoms of one element moves easily. So a species' gain of Bader electrons overstates what the hole draws from the slab, most of all where its atom is bonded to the surface. A bond here is a distance within about 0.4 Å of the sum of two covalent radii.", "scale": "The calculation gives only differences, so each functional is made to match one measured line of each element, which no shift depends on: O 1s at 539.9 eV in H2O gas (as given by Ozaki et al., 2016); Al 2p3/2 at 72.7 eV from the Fermi level in aluminium (as given by Preobrajenski et al., 2021); Ni 2p3/2 at 852.8 eV from the Fermi level in NiAl (as given by Hsu et al., 1988).", "known_errors": "Our lab check was on faces of metals, clean and with atoms or small molecules. r²SCAN missed 19 measured shifts of the substrate's own top atoms by 0.07 eV on average, or 20% of their mean size (RPBE by 0.06 eV and PBEsol by 0.06 eV), and by 0.1 at most, and had the right sign in 15 of the 15 of 0.2 eV or more. It missed 34 binding energies by 0.20 eV on average, or 0.05% (RPBE by 0.26 eV and PBEsol by 0.27 eV), and by 0.7 at most. In a change of those from one species or surface to another it missed by 0.29 eV, or 23% of the changes' mean size. That met our own marks. It had no case like this one, with such a species on this sort of substrate, so these values' errors may be larger. The scale of Al is set in a metallic crystal, and carries over to other materials less well. On such scales r²SCAN's binding energies of gases were off from measurements by -0.1 to +0.1 eV for Sn, -1.2 to -0.3 eV for Ti, -1.1 to -0.3 eV for Cr, +0.3 to +0.4 eV for Fe and +0.2 to +0.9 eV for Co (at most 0.3%), and no other element was tested. A distance between such a line and another element's has that error too, and shifts between like compounds should be surer. On the molecules by which we chose the PAW files, r²SCAN's shifts differed on average from those of all-electron PySCF, whose whole core relaxes, by 0.03 eV for O (2%; 8 molecules; 0.05 eV in the final-state part alone), 0.15 eV for Al (6%; 6 molecules; 0.09 eV in the final-state part alone) and 0.08 eV for Ni (8%; 3 molecules; 0.23 eV in the final-state part alone). In tests on Al, Cu or Ru, a line moved by 0.02 eV on average and 0.07 at most with the holes twice as far apart, at the same coverage (6 holes, in PBEsol); by 0.01 eV on average and 0.02 at most with a finer k-mesh (6 holes, in PBEsol); by 0.04 eV on average and 0.14 at most with a cutoff of 600 eV and exact projectors (6 holes, in r²SCAN). At the top of a tall species the holes' distance moved one by 0.11 eV. No thicker slab of a metal was tested. No shift of a surface species from a free molecule was checked against measurements, and such a one also has the error of the face's vacuum level. The lines are for this coverage, and include the field of the species in the other cells. In three PBEsol tests outside metals, a quarter of the coverage moved a line by 0.14 to 0.37 eV, or 14 to 27% of the species' change to the vacuum level. A line also depends on its structure: bonds 0.02 Å shorter moved one molecule's Hf 4f by 0.22 eV.", "substrate": {"about": "Its own lines are of a hole in a supercell of 128 atoms of the bulk crystal, at the slab's calculated lattice. The scales' crystals have lattices of their own, so even a pure metal's line can differ a little from the one that sets its scale.", "binding_energy_eV": {"Ni 2p3/2": {"r²SCAN": 852.87, "RPBE": 852.87, "PBEsol": 852.87}, "Al 2p3/2": {"r²SCAN": 72.42, "RPBE": 72.48, "PBEsol": 72.46}}, "clean_face's_work_function_eV": {"r²SCAN": 4.83, "RPBE": 4.62, "PBEsol": 4.81}, "work_function_with_the_species_in_r²SCAN_eV": 3.73}, "lines": [{"line": "O 1s", "atom": "O1", "which_is": "O in OH, bonded to H, and to 2 Al and Ni of the surface", "atoms_like_it_with_itself": 2, "bond_lengths_ang": {"H": [0.97], "surface Al": [1.92, 1.97], "surface Ni": [2.12]}, "height_over_the_clean_face's_outermost_heavy_atom_ang": 1.2, "binding_energy_eV": {"r²SCAN": 532.67, "RPBE": 532.56, "PBEsol": 532.68}, "shifts": [{"from": "free H2O2's O bonded to H and O", "eV": {"r²SCAN": -3.38, "RPBE": -3.67, "PBEsol": -3.48}, "initial-state_part_in_r²SCAN_eV": 0.66, "final-state_part_in_r²SCAN_eV": -4.04}], "in_r²SCAN": {"bader_charge_without_and_with_the_hole_e": [-1.53, -1.04], "species'_gain_of_bader_electrons_with_the_hole": 0.42, "correction_for_the_hole's_images_already_included_eV": 0.0}}, {"line": "Al 2p3/2", "atom": "Al2", "which_is": "surface Al bonded to 6 Ni and 3 Al, and to 2 O of the species", "atoms_like_it_with_itself": 1, "bond_lengths_ang": {"Ni": [2.47, 2.47, 2.58, 2.58, 2.67, 2.67], "Al": [2.88, 2.88, 2.98], "species O": [1.92, 1.93]}, "height_over_the_clean_face's_outermost_heavy_atom_ang": 0.1, "binding_energy_eV": {"r²SCAN": 73.64, "RPBE": 73.61, "PBEsol": 73.56}, "shifts": [{"from": "the substrate's own line", "eV": {"r²SCAN": 1.21, "RPBE": 1.14, "PBEsol": 1.11}, "initial-state_part_in_r²SCAN_eV": 1.08, "final-state_part_in_r²SCAN_eV": 0.13}], "in_r²SCAN": {"bader_charge_without_and_with_the_hole_e": [2.0, 0.98], "correction_for_the_hole's_images_already_included_eV": 0.0}}, {"line": "Ni 2p3/2", "atom": "Ni3", "which_is": "surface Ni bonded to 6 Al and 4 Ni, and to O of the species", "atoms_like_it_with_itself": 2, "bond_lengths_ang": {"Al": [2.37, 2.39, 2.41, 2.46, 2.59, 2.67], "Ni": [2.67, 2.82, 2.86, 2.91], "species O": [2.12]}, "height_over_the_clean_face's_outermost_heavy_atom_ang": -0.2, "binding_energy_eV": {"r²SCAN": 852.34, "RPBE": 852.34, "PBEsol": 852.34}, "shifts": [{"from": "the substrate's own line", "eV": {"r²SCAN": -0.54, "RPBE": -0.53, "PBEsol": -0.53}, "initial-state_part_in_r²SCAN_eV": -0.31, "final-state_part_in_r²SCAN_eV": -0.23}], "in_r²SCAN": {"bader_charge_without_and_with_the_hole_e": [-1.33, -0.62], "correction_for_the_hole's_images_already_included_eV": 0.0}}, {"line": "Al 2p3/2", "atom": "Al4", "which_is": "surface Al bonded to 6 Ni and 4 Al, and to O of the species", "atoms_like_it_with_itself": 2, "bond_lengths_ang": {"Ni": [2.43, 2.5, 2.53, 2.54, 2.57, 2.59], "Al": [2.83, 2.88, 2.94, 2.94], "species O": [1.97]}, "height_over_the_clean_face's_outermost_heavy_atom_ang": 0.0, "binding_energy_eV": {"r²SCAN": 72.92, "RPBE": 72.94, "PBEsol": 72.93}, "shifts": [{"from": "the substrate's own line", "eV": {"r²SCAN": 0.49, "RPBE": 0.46, "PBEsol": 0.47}, "initial-state_part_in_r²SCAN_eV": 0.63, "final-state_part_in_r²SCAN_eV": -0.14}], "in_r²SCAN": {"bader_charge_without_and_with_the_hole_e": [1.74, 0.37], "correction_for_the_hole's_images_already_included_eV": 0.0}}], "agreement_of_the_functionals": {"shifts_whose_sign_they_agree_on": 4, "shifts_whose_sign_they_disagree_on": 0, "their_mean_span": "0.11 eV, or 8% of the shifts' mean size"}, "clean_face's_top_atoms'_binding_energies_in_r²SCAN_eV": ["Al bonded to 6 Ni and 4 Al, 0.0 Å deep: 72.25", "Ni bonded to 6 Al and 4 Ni, 0.2 Å deep: 852.50", "Al bonded to 8 Ni and 6 Al, 2.1 Å deep: 72.27", "Ni bonded to 8 Al and 6 Ni, 2.1 Å deep: 852.83"], "structure": {"about": "In Å, with z along the outward normal. The atoms with lines are numbered, and the rest of the species and the slab's nearest atoms follow.", "cell_ang": [[11.43, 0.0, 0.0], [-5.715, 8.082, 0.0], [0.0, 0.0, 19.0]], "atoms": ["O1 0.00 0.00 0.00", "Al2 -1.43 -0.65 -1.11", "Ni3 0.03 1.56 -1.43", "Al4 -4.31 -0.59 -1.20", "O -2.87 -0.01 0.00", "H -2.93 0.27 0.92", "H 0.05 0.28 0.92", "Al 1.45 -0.59 -1.20", "Ni -2.89 1.56 -1.43", "Al 1.43 1.43 -3.33", "Al -1.43 1.43 -3.32", "Al 1.46 3.49 -1.23", "Ni -5.70 -2.58 -1.42", "Al -1.44 3.53 -1.23", "Ni -2.84 -2.64 -1.49", "Ni -0.02 -2.64 -1.49", "Ni -5.75 1.44 -1.45", "Ni -2.85 -0.58 -3.27", "Ni -5.72 -0.58 -3.35", "Ni -0.01 -0.58 -3.26", "Ni 0.00 3.44 -3.33", "Al -7.15 -0.57 -1.20", "Ni 2.89 1.45 -1.45", "Al -4.29 1.43 -3.33", "Al -4.30 -2.61 -3.34", "Al -1.43 -2.60 -3.36"]}, "run_times": ["the ground state of a slab in VASP, in PBEsol and then RPBE and then r²SCAN (68 atoms): 590 s on 16 vCPUs (AMD EPYC).", "a core hole of a slab in VASP, in PBEsol and then RPBE and then r²SCAN, 4 runs (68 atoms): 709 to 864 s each on 16 vCPUs (AMD EPYC, Intel Xeon)."]}